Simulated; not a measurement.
{"formula": "WB", "space_group": "I4_1/amd", "property": "relaxed structure and ground state", "method": {"name": "BLYP", "program": "dft", "in_general": "The crystal is relaxed with density functional theory in a plane-wave PAW code, using BLYP, a GGA functional, with spin. DFT starts from a learned potential's guess (PET-MAD or PET-OMat) where that lies near the starting structure, and from the starting structure too where the guess goes far. A few collinear magnetic orders are tried wherever a moment survives, and the relaxation keeps the starting symmetry unless such an order lowers it. All this is at 0 K, for perfectly ordered crystals, without zero-point energy, spin–orbit coupling, a Hubbard U or long-range dispersion forces."}, "values": {"volume_Å3_per_atom": 10.82, "density_g_per_cm3": 14.93, "formation_energy_eV_per_atom": -0.205, "band_gap_eV": 0.0, "magnetic_order": "none"}, "structure": {"origin_choice": 2, "cell": {"a": 3.174, "c": 17.186}, "sites": [["W", "8e", 0, 0.25, 0.0719], ["B", "8e", 0, 0.25, 0.2195]], "relaxed_in": "BLYP", "starting_structure": "a measured one from the Crystallography Open Database", "before_relaxation": {"space_group": "I4_1/amd", "origin_choice": 2, "cell": {"a": 3.115, "c": 16.93}, "sites": [["W", "8e", 0, 0.25, 0.072], ["B", "8e", 0, 0.25, 0.227]]}}, "measured": ["Measured at an unlisted temperature: a = 3.115 Å and c = 16.930 Å (Wyckoff, Crystal Structures, volume 1, 1963; COD 9008954). The relaxed volume is 5.4% larger. In the measured cell, the relaxed fractional coordinates put every atom within 0.13 Å of its measured place. One B atom's 2 nearest B in the measured crystal lie at a mean of 1.74 Å, and in the relaxed one the same atoms lie at a mean of 1.90 Å. Either the calculation or the measurement may be at fault, since published coordinates are often much less sure than the cell."], "notes_on_the_results": {"notes": ["Relaxed WB: space group I4_1/amd, 8 atoms in the primitive cell, 10.82 Å³ per atom, 14.93 g/cm³", "Neighbours: W has 7 B (4 at 2.35, 2 at 2.37 and 1 at 2.54 Å) and 10 W (4 at 2.89, 2 at 2.94 and 4 at 3.17 Å). B has 2 B at 1.90 Å (113° apart) and 7 W (4 at 2.35, 2 at 2.37 and 1 at 2.54 Å).", "Formation energy: −0.205 eV per atom, from bcc W (space group Im-3m) and α-rhombohedral B (space group R-3m).", "Magnetism: no moments. No lower state came from starting with parallel spins.", "Band gap (BLYP): none, so it is a metal. The density of states at the Fermi level, averaged over about 0.1 eV, is 0.32 per eV per atom."]}, "run_times": {"this_calculation": ["BLYP single point, 5 runs (8 atoms): from 7 s (100 k-points, spin-polarised) to 10 s (1,024 k-points) on 4 vCPUs (Intel Xeon), summing to 41 s.", "BLYP relaxation (8 atoms, 576 k-points, 7 steps): 15 s on 4 vCPUs (Intel Xeon).", "BLYP single point with band energies (8 atoms, 576 k-points, bands at 255 k-points): 17 s on 4 vCPUs (Intel Xeon).", "Together these used 4.9 vCPU-minutes."]}}